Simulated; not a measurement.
{"formula": "CsLiCeO3", "space_group": "Cmcm", "property": "refractive index and optical absorption", "method": {"name": "r²SCAN by independent particles, moved to HSE06's gap, without excitons, local fields, phonons or spin–orbit coupling", "program": "dft", "known_error": "In our tests on 54 crystals with direct gaps over 1.2 eV, it missed the refractive index measured below the gap by 3% on average, while Abbe numbers were about a quarter too high, and absorption near the edge was often only half the measured."}, "notes": ["r²SCAN misplaces the f levels of Ce, so the transitions from or to them are unreliable.", "The onsets share the error of HSE06's gap. In our three tests on gaps that end in an empty f level, HSE06 without spin–orbit coupling lay 0 to 1.1 eV above the measured optical gap.", "Coordinates of k are in the reciprocal axes of the conventional cell.", "The remaining notes are on the crystal's structure and ground state.", "The gap in r²SCAN is typically 20 to 30% too narrow, by our tests."], "caution": "Some of these results are doubtful; see the notes after them.", "values": {"refractive_index_at_long_wavelengths": 1.9, "electronic_permittivity": 3.61, "refractive_index_at_589_nm": 1.95, "refractive_index_at_589_nm_by_polarisation": {"along a": 2.04, "along b": 1.84, "along c": 1.96}, "birefringence_at_long_wavelengths": 0.18, "birefringence_at_589_nm": 0.204, "abbe_number": 26, "onset_of_direct_absorption_at_1_per_μm_eV": 4.39, "onset_above_band_gap_eV": 0.18, "onset_of_direct_absorption_at_10_per_μm_eV": 4.59, "direct_absorption_at_589_nm_per_μm": 0, "efficiency_of_an_ideal_solar_cell_0.5_μm_thick_by_direct_absorption_percent": 0.0}, "structure": {"cell": {"a": 3.591, "b": 13.016, "c": 9.01}, "sites": [["Cs", "4c", 0, 0.2653, 0.25], ["Li", "4c", 0, 0.5425, 0.25], ["Ce", "4a", 0, 0, 0], ["O", "4c", 0, 0.9705, 0.25], ["O", "8f", 0, 0.4001, 0.5534]], "relaxed_in": "r²SCAN", "starting_structure": "a calculated one from the Alexandria database"}, "ground_state": {"method": "r²SCAN", "program": "dft", "energy_above_hull_meV_per_atom": 0, "magnetic_order": "none"}, "notes_on_the_results": {"notes": ["Every transition is moved up by 1.59 eV, which makes the least direct gap 4.23 eV, as in HSE06. That is also its band gap, to within 0.02 eV.", "The transition across r²SCAN's least direct gap, at the zone-boundary point k = (0.5, 0.5, 0), is forbidden or nearly so: its Kane energy 2|p|²/m is under 0.01 eV. No transition at that point up to 3.0 eV higher has a mean Kane energy of 1 eV.", "Some polarisation reaches 1 per μm at 4.34 eV, and at 4.58 eV all of them do, a spread of 0.24 eV. By axis, it is first reached at 4.34 eV along a, 4.58 eV along b and 4.41 eV along c.", "Up to 11 eV, the mean ε₂, smoothed by 0.1 eV, has peaks of 4.2 at 5.6 eV and 4.9 at 9.7 eV.", "Spin–orbit coupling, which is left out, narrows the least direct gap by 0.19 eV, and may move the onsets by as much."]}, "run_times": {"this_property": ["HSE06 single point with band energies (12 atoms, 60 k-points, bands at 4 k-points): 90 s on 16 vCPUs (AMD EPYC).", "r²SCAN single point with independent-particle optics (12 atoms, 96 k-points, 109 bands, k·p interpolation between the k-points): 36 s on 4 vCPUs (AMD EPYC).", "r²SCAN single point with independent-particle optics (12 atoms, 96 k-points, 1 k-point for the optics, 46 empty bands): 12 s on 4 vCPUs (AMD EPYC).", "Together these used 27 vCPU-minutes."]}}